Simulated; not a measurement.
{"formula": "SrMg12", "space_group": "I4/mmm", "property": "phonon-limited electrical resistivity", "method": {"name": "Harmonic phonons and their coupling to the electrons by linear response in r²SCAN, without spin–orbit coupling, and then the Boltzmann equation, whose result our own script scales to the converged plasma energy", "program": "dft", "known_error": "In our tests it gave 0.35 to 1.6 times the measured resistivities of 37 compounds, and typically 0.85 times."}, "notes": ["The mesh of phonons stands for a supercell 12 Å wide. The electrons' smearing of 0.4 eV, with which the phonons were calculated, can hide a weak charge-density wave. For the sums over the Fermi surface, the phonons and their coupling were interpolated onto a much denser mesh.", "The resistivity that is given without an axis is the inverse of the conductivity's mean over directions, the mean free path is a mean too, and the plasma energy a root mean square.", "In our tests on 20 superconductors, λ in r²SCAN was typically 1.5 times the value inferred from experiment."], "caution": "Some of these results are doubtful; see the notes after them.", "structure": {"cell": {"a": 10.445, "c": 5.934}, "sites": [["Sr", "2a", 0, 0, 0], ["Mg", "8f", 0.25, 0.25, 0.25], ["Mg", "8i", 0.3547, 0, 0], ["Mg", "8j", 0.2818, 0.5, 0]], "relaxed_in": "r²SCAN", "starting_structure": "a calculated one from the Alexandria database"}, "values": {"resistivity_300K_microohm_cm": 13, "resistivity_by_axis_300K_microohm_cm": {"a": 16, "c": 9.4}, "resistivity_rise_300K_percent_per_K": 0.37, "resistivity_77K_microohm_cm": 1.9, "resistivity_of_8nm_wire_along_best_of_three_axes_300K_microohm_cm": 21, "current_weighted_mean_free_path_300K_nm": 15, "drude_lifetime_300K_fs": 19, "electronic_thermal_conductivity_by_wiedemann_franz_300K_W_per_m_K": 57, "plasma_energy_eV": 4.4, "plasma_energy_by_axis_eV": {"a": 4.0, "c": 5.2}, "root_mean_square_fermi_speed_1e6_m_per_s": 0.71, "states_of_both_spins_at_fermi_level_per_eV_per_atom": 0.37, "electron_phonon_coupling_lambda": 0.22, "transport_electron_phonon_coupling": 0.21, "phonon_energy_below_which_half_of_the_transport_coupling_lies_meV": 19, "phonon_energy_below_which_half_of_the_resistivity_at_77K_lies_meV": 15}, "ground_state": {"method": "r²SCAN", "program": "dft", "energy_above_hull_meV_per_atom": 6, "magnetic_order": "none"}, "notes_on_the_results": {"notes": ["In μΩ cm, the resistivity is 1207 times the transport coupling, λ_tr, over the square of the plasma energy in eV, times 0.95 for how fully 300 K excites the phonons, and times 1.03 for the rest: the current favours the states that scatter least, and the bands change within kT of the Fermi level. The rise with temperature and the value at 77 K are by Ziman's formula, which at 77 K lay 10 to 80% above the full Boltzmann equation in our tests.", "The wire is a square one along c, the best of three directions at right angles, whose walls scatter every electron diffusely. Wires in other directions may differ: in our two tests on cubic metals, they gave up to 7% more in NiAl, and about twice as much in ReO₃.", "The mean free path isn't scaled to the converged plasma energy, and its convergence with the mesh for the Fermi surface wasn't checked. With an eighth of the points on the mesh for the Fermi surface, the resistivity comes out 2% higher, and the wire's differs by 1%. The full mesh's density of states is within 3% of the converged one. The phonons' own mesh wasn't refined."]}, "run_times": {"this_property": ["r²SCAN single point, 2 runs (13 atoms): 9 s (32 k-points) and 26 s (320 k-points) on 4 vCPUs (Intel Xeon).", "r²SCAN relaxation (13 atoms, 160 k-points, 2 steps): 4 s on 16 vCPUs (AMD EPYC).", "r²SCAN DFPT electron–phonon coupling with its ground state, Boltzmann resistivity and Eliashberg equations (13 atoms, 6×6×6 k-mesh, 2×2×2 q-mesh, 14×14×14 fine k- and q-mesh): 20 min on 60 vCPUs (Intel Xeon).", "Together these used 20 vCPU-hours."]}}